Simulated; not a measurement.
{"formula": "Ta3O2", "space_group": "Aem2", "property": "electric field gradients and quadrupole couplings", "method": {"name": "r²SCAN", "program": "dft", "known_error": "In our tests on 74 crystals, 83 quadrupole couplings of various elements lay typically 10% from the measured ones, and within 25% four times in five, though small ones can be far off."}, "notes": ["The gradients are for atoms at rest. Vzz is the tensor's principal value of largest size. A coupling is the size of eQVzz/h, for the isotope's tabulated quadrupole moment Q (Stone, IAEA, INDC(NDS)-0833, 2021). A site's number counts its element's sites in the structure's order.", "Spin–orbit coupling is left out, which can move the gradients at and beside Ta. In our tests it moved some heavy elements' by next to nothing, and Bi's in Bi₂Se₃ by over half."], "caution": "Some of these results are doubtful; see the notes after them.", "structure": {"cell": {"a": 6.854, "b": 15.529, "c": 5.346}, "sites": [["Ta", "4c", 0.0099, 0.25, 0], ["Ta", "4c", 0.3525, 0.25, 0.2763], ["Ta", "8d", 0.1146, 0.0933, 0.2586], ["Ta", "8d", 0.2926, 0.1518, 0.7396], ["O", "8d", 0.166, 0.0381, 0.8887], ["O", "8d", 0.4079, 0.1175, 0.3617]], "relaxed_in": "r²SCAN", "starting_structure": "a calculated one from the Open Quantum Materials Database"}, "values": {"sites": {"Ta1": {"Vzz_1e21_V_per_m2": 2.73, "asymmetry": 0.94, "isotope": "181Ta", "quadrupole_coupling_size_MHz": 209, "highest_NQR_line_MHz": 40.6}, "Ta2": {"Vzz_1e21_V_per_m2": -23.9, "asymmetry": 0.19, "isotope": "181Ta", "quadrupole_coupling_size_MHz": 1830, "highest_NQR_line_MHz": 391}, "Ta3": {"Vzz_1e21_V_per_m2": -15.5, "asymmetry": 0.21, "isotope": "181Ta", "quadrupole_coupling_size_MHz": 1185, "highest_NQR_line_MHz": 253}, "Ta4": {"Vzz_1e21_V_per_m2": 14.5, "asymmetry": 0.56, "isotope": "181Ta", "quadrupole_coupling_size_MHz": 1113, "highest_NQR_line_MHz": 231}, "O1": {"Vzz_1e21_V_per_m2": -1.77, "asymmetry": 0.41, "Vzz_axis": "at 51° to its shortest bond (to Ta)", "isotope": "17O", "quadrupole_coupling_size_MHz": 1.09, "highest_NQR_line_MHz": 0.318}, "O2": {"Vzz_1e21_V_per_m2": 1.59, "asymmetry": 0.46, "Vzz_axis": "at 41° to its shortest bond (to Ta)", "isotope": "17O", "quadrupole_coupling_size_MHz": 0.982, "highest_NQR_line_MHz": 0.284}}}, "ground_state": {"method": "r²SCAN", "program": "dft", "energy_above_hull_meV_per_atom": 85, "magnetic_order": "none"}, "notes_on_the_results": {"notes": ["By Löwdin's projections, O1's p orbital along the axis of Vzz holds 1.68 electrons, and the two across it 1.64 each on average; O2's p orbital along the axis of Vzz holds 1.62 electrons, and the two across it 1.65 each on average. These counts move charge from anions to cations, so they compare only between sites with like neighbours, and to about 0.03 electron. In our tests an imbalance of under 0.2 electron followed the gradient poorly.", "At Ta1, Ta2, Ta3 and Ta4, a coarser mesh of k-points may change the gradient by up to a quarter, or by 0.04 × 10²¹ V/m² where it is small.", "Where the asymmetry is near 1, Vzz's sign and axis say little.", "The remaining notes are on the crystal's structure and ground state.", "The ground state's bands, in r²SCAN, touch or overlap only slightly, and that functional can close a real gap."]}, "run_times": {"this_property": ["r²SCAN single point with electric field gradients, 2 runs (20 atoms): 16 s (320 k-points) and 39 s (648 k-points) on 16 vCPUs (AMD EPYC).", "r²SCAN single point (20 atoms, 320 k-points): 32 s on 16 vCPUs (AMD EPYC).", "Together these used 23 vCPU-minutes."]}}